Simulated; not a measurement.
{"what": "The least recoil energy that knocks HfBr₃ off a surface, as in sputtering and in the ion step of plasma atomic layer etching", "surface": "bare amorphous HfO₂, then modified (O replaced by 2 Br: 6 in the cell, or 5.0 per nm²)", "kick": "It's given to the group HfBr₃, led by its Hf, along the outward normal. All its atoms get the same velocity, whereas a real collision usually hits one. Of a recoil of the Hf alone, only 43% would be the motion of the group as a whole, so its threshold could be quite different.", "series": "Other records change the material, its ending, the modifier, its coverage, the kicked atoms or the angle.", "method": "Born–Oppenheimer molecular dynamics in plane-wave PAW DFT, with r²SCAN in VASP, a cutoff of 400 eV and no dipole correction. It has Γ alone, Gaussian smearing of 0.08 eV, whose free energy it follows, and the PAW files Br, H, Hf_pv and O.", "search": "The kicked atoms are given one common velocity, and the rest start still, at 0 K. Velocity Verlet moves them on VASP's forces, with no thermostat and a time step that keeps each move under about 0.1 Å. As bonds stretch, the electrons are solved again from spin-polarised starts, and a lower state is taken. A trial near the threshold then goes back to about where that state became the lower. The energy that it still gains is added to the outward motion of the kicked atoms and their ligands. A trial ends once the leading atom has turned back, or has come clear, with whatever it carries, by 2.5 Å more than the covalent radii's sum and at least 4 Å, or by 0.8 Å less once it's over the whole slab and pulled by under 0.2 eV/Å. One that does neither in 1.6 ps or 700 steps (or in twice that, if it was then still rising), or that nears the slab's next image, counts as not leaving. One that is clear counts as leaving if it has energy to spare. That is its kinetic energy along the normal, less the binding that remains and the numerical drift of the total energy, of which a hot molecule, or one with atoms that weren't kicked, is charged only its rise's share. The binding comes from the slab and the fragment calculated apart, each neutral and as it stands. Kicks are tried until one that takes it off and one that doesn't lie within 6%. That assumes that a stronger kick never does less, which can fail where the atom runs into others or can take them with it.", "limits": "This is one site and one direction, and counts only the first flight. What leaves is taken to be neutral, and the electrons stay in their lowest state that was found. Their total spin is free to change, which a real flight may be too quick for, and would then cost more. There are no vibrations, which would spread the threshold, and no spin–orbit coupling, which would lower it for a heavy open-shell atom. It isn't the ion energy at which sputtering begins, since an ion passes on only part of its energy, and that has to be turned outwards.", "check_against_measurements": "Three thresholds in r²SCAN were checked against electron-beam damage. A threshold's largest part is the energy to free an atom, which was checked by 24 elements' cohesive energies, without zero-point or spin–orbit terms. In r²SCAN those are a mean of 0.36 eV (6%) off, and the differences between elements 0.51 eV (25%), of which 94% have the right sign. The three thresholds meet the marks that were set beforehand, and those differences miss theirs, of 20%. Neither check has a surface of this sort, so it's unchecked.", "slab": "Hf₂₈Br₁₂H₆O₅₃, over 119 Å². The slab was cut from a glass that the learned potential PET-MAD-S 1.6 quenched from the melt, and that r²SCAN+rVV10 relaxed to zero stress. Its lower part is held, and carries three split water molecules. That potential placed the water, and annealed the slab, and r²SCAN+rVV10 then chose among several forms. Of the surface before its modification: This is one patch of 1.2 nm² of one glass, whose sites differ from each other and from other patches'. The modified layer is the lowest, in r²SCAN+rVV10 in our DFT code, of those that learned potentials proposed after 10,237 trial structures. A plasma leaves a layer that is less ordered, and often thicker. Its lattice is r²SCAN+rVV10's, from our DFT code. Its free atoms were relaxed in r²SCAN in VASP, to a largest force of 0.04 eV/Å.", "threshold_in_r²SCAN": {"no_threshold": "The search was stopped unfinished, for want of computing time. A kick of 0.9356 eV took the Hf off, as HfBr₄. The threshold may be lower."}, "the_kicked_atoms": {"about": "In r²SCAN, before the kick. Bonds are judged by distance, up to 1.25 times the covalent radii's sum, but none is counted between a compound's cations, and only one for an H on a non-metal. Bader's charges scatter by about 0.1 e between like atoms.", "kicked_mass_Da": 418.2, "depth_of_the_Hf_under_the_highest_atom_Å": 1.57, "bonds_to_the_rest_Å": {"Hf–Br": [2.6, 2.82]}, "bonds_within_the_group_Å": {"Hf–Br": [2.45, 2.46, 2.46]}, "Bader_charges_e": {"the_kicked_Hf": 2.17, "the_whole_group": 0.59, "mean_of_the_atoms_that_hold_it": {"Br": -0.64}}, "the_slab's_gap_on_these_k_points_eV": 3.29}, "frozen_removal_energy": {"about": "The energy to take the kicked atoms far away with every atom frozen, theirs and the slab's, as single points on the r²SCAN structure. The slab and the free atoms are each neutral, and each the lowest that a few starting spins led to. The other methods start from r²SCAN's electronic states, and only rVV10 has long-range dispersion. Nothing relaxes, so it's more than a desorption energy.", "eV": {"r²SCAN": 4.91, "r²SCAN+rVV10": 5.29, "PBEsol": 4.88, "RPBE": 4.0, "HSE06": 4.82}, "the_methods": "agree that it costs energy", "spread_eV": 1.29, "spread_%_of_r²SCAN's": 26.2, "moments_in_r²SCAN_μB": {"free HfBr₃": 1, "the slab that is left": 1.0}}, "trials_in_r²SCAN": [{"kick_eV": 0.6785, "outcome": "the Hf turned back", "after_fs": 524, "steps_calculated": 176, "highest_rise_of_the_group's_centre_Å": 0.9, "drift_of_the_total_energy_%_of_the_kick": 4.5}, {"kick_eV": 0.7967, "outcome": "the Hf was still attached when the time ran out", "after_fs": 1601, "steps_calculated": 535, "highest_rise_of_the_group's_centre_Å": 1.33, "drift_of_the_total_energy_%_of_the_kick": 6.6}, {"kick_eV": 0.9356, "outcome": "HfBr₄ leaves", "after_fs": 1607, "steps_calculated": 537, "highest_rise_of_the_group's_centre_Å": 2.48, "kinetic_energy_along_the_normal_eV": 0.08, "binding_that_remains_eV": 0.04, "spare_eV": 0.04, "drift_of_the_total_energy_%_of_the_kick": 7.6}, {"kick_eV": 1.041, "outcome": "HfBr₄ comes clear, but would fall back", "after_fs": 1031, "steps_calculated": 345, "highest_rise_of_the_group's_centre_Å": 2.04, "kinetic_energy_along_the_normal_eV": 0.07, "binding_that_remains_eV": 0.07, "spare_eV": 0.0, "drift_of_the_total_energy_%_of_the_kick": 6.5}, {"kick_eV": 1.098, "outcome": "HfBr₄ leaves", "after_fs": 1025, "steps_calculated": 343, "highest_rise_of_the_group's_centre_Å": 2.2, "kinetic_energy_along_the_normal_eV": 0.08, "binding_that_remains_eV": 0.06, "spare_eV": 0.02, "drift_of_the_total_energy_%_of_the_kick": 6.5}, {"kick_eV": 1.159, "outcome": "HfBr₄ leaves", "after_fs": 1007, "steps_calculated": 337, "highest_rise_of_the_group's_centre_Å": 2.36, "kinetic_energy_along_the_normal_eV": 0.1, "binding_that_remains_eV": 0.04, "spare_eV": 0.05, "drift_of_the_total_energy_%_of_the_kick": 7.1}, {"kick_eV": 1.29, "outcome": "HfBr₄ leaves", "after_fs": 734, "steps_calculated": 246, "highest_rise_of_the_group's_centre_Å": 2.19, "kinetic_energy_along_the_normal_eV": 0.15, "binding_that_remains_eV": 0.06, "spare_eV": 0.08, "drift_of_the_total_energy_%_of_the_kick": 6.7}, {"kick_eV": 1.361, "outcome": "HfBr₄ leaves", "after_fs": 710, "steps_calculated": 238, "highest_rise_of_the_group's_centre_Å": 2.3, "kinetic_energy_along_the_normal_eV": 0.19, "binding_that_remains_eV": 0.08, "spare_eV": 0.1, "drift_of_the_total_energy_%_of_the_kick": 6.9}, {"kick_eV": 1.436, "outcome": "HfBr₄ leaves", "after_fs": 689, "steps_calculated": 231, "highest_rise_of_the_group's_centre_Å": 2.4, "kinetic_energy_along_the_normal_eV": 0.22, "binding_that_remains_eV": 0.08, "spare_eV": 0.13, "drift_of_the_total_energy_%_of_the_kick": 6.7}, {"kick_eV": 1.604, "outcome": "HfBr₄ leaves", "after_fs": 656, "steps_calculated": 220, "highest_rise_of_the_group's_centre_Å": 2.63, "kinetic_energy_along_the_normal_eV": 0.3, "binding_that_remains_eV": 0.07, "spare_eV": 0.21, "drift_of_the_total_energy_%_of_the_kick": 6.9}, {"kick_eV": 2.582, "outcome": "HfBr₄ leaves", "after_fs": 440, "steps_calculated": 148, "highest_rise_of_the_group's_centre_Å": 2.92, "kinetic_energy_along_the_normal_eV": 0.88, "binding_that_remains_eV": 0.06, "spare_eV": 0.79, "drift_of_the_total_energy_%_of_the_kick": 4.8}, {"kick_eV": 4.304, "outcome": "HfBr₄ leaves", "after_fs": 284, "steps_calculated": 96, "highest_rise_of_the_group's_centre_Å": 2.78, "kinetic_energy_along_the_normal_eV": 2.06, "binding_that_remains_eV": 0.05, "spare_eV": 1.96, "drift_of_the_total_energy_%_of_the_kick": 3.4}, {"kick_eV": 7.173, "outcome": "HfBr₄ leaves", "after_fs": 212, "steps_calculated": 72, "highest_rise_of_the_group's_centre_Å": 2.85, "kinetic_energy_along_the_normal_eV": 3.93, "binding_that_remains_eV": 0.06, "spare_eV": 3.81, "drift_of_the_total_energy_%_of_the_kick": 1.9}], "the_slowest_flight_that_left": {"about": "In r²SCAN, after the kick of 0.9356 eV. The rise, the kinetic energy and the pull are along the normal, for the centre of mass of the kicked atoms with any ligands that hung on them, less any that have broken away. Their moment is that within the PAW spheres, which hold only part of it.", "columns": ["fs", "rise_Å", "kinetic_energy_eV", "the_cell's_potential_energy_eV", "pull_back_eV_per_Å", "moment_μB"], "rows": [[92.04, 0.51, 0.37, 0.29, 1.32, 0.0], [257.04, 1.0, 0.04, 0.63, 0.9, 0.0], [869.02, 1.5, 0.02, 0.63, -0.11, 0.0], [1334.0, 2.0, 0.07, 0.68, -0.46, 0.0]], "hardest_pull_eV_per_Å": 1.52, "at_a_rise_of_Å": 0.4, "as_HfBr₄_comes_clear": {"angle_from_the_normal_deg": 14, "kinetic_energy_of_its_sideways_motion_eV": 0.0, "kinetic_energy_of_its_rotation_and_vibration_eV": 0.21, "kinetic_energy_of_the_slab_eV": 0.06, "largest_move_of_an_atom_of_the_slab_Å": 0.23}}, "tests_of_the_method": {"The frozen removal energy in r²SCAN on a shifted 2×2 mesh": {"eV": 4.92, "difference_eV": 0.01, "difference_%": 0.2}}, "structure": {"about": "In Å, with atoms counted from 0.", "cell": [[11.045, 0.0, 0.0], [-0.301, 10.819, 0.0], [0.0, 0.0, 28.9]], "symbols": ["O", "O", "O", "Hf", "Hf", "O", "O", "O", "Hf", "O", "Hf", "Hf", "O", "O", "O", "O", "O", "Hf", "O", "Hf", "Hf", "O", "O", "O", "O", "O", "O", "Hf", "O", "O", "Hf", "O", "Hf", "Hf", "O", "Hf", "O", "O", "O", "Hf", "O", "H", "H", "O", "H", "H", "O", "H", "H", "O", "Hf", "O", "O", "O", "O", "O", "Hf", "Hf", "O", "O", "Hf", "O", "O", "Hf", "O", "O", "O", "O", "Hf", "O", "Hf", "O", "Hf", "O", "O", "O", "O", "Hf", "Hf", "Hf", "O", "O", "Hf", "O", "Hf", "O", "Br", "Br", "Br", "Br", "Br", "Br", "Br", "Br", "Hf", "Br", "Br", "Br", "Br"], "positions": [[4.261, 1.958, 4.916], [9.528, 8.735, 4.066], [10.165, 4.413, 4.75], [1.026, 4.792, 4.981], [-0.088, 9.996, 4.558], [4.146, 7.474, 2.655], [6.901, 8.256, 4.61], [1.971, 3.436, 3.627], [3.057, 7.979, 4.209], [5.046, 4.194, 6.951], [2.333, 1.742, 4.914], [5.618, 2.347, 6.356], [9.872, 0.572, 5.287], [7.57, 2.533, 5.751], [1.544, 9.102, 3.87], [0.983, 5.385, 6.872], [2.018, 6.307, 4.3], [8.725, 8.243, 5.782], [9.403, 6.454, 6.39], [8.717, 4.309, 6.109], [5.617, 9.168, 6.042], [10.53, 9.066, 6.431], [4.279, 2.08, 8.061], [5.564, 0.263, 6.567], [1.72, 0.124, 5.932], [3.958, 7.954, 6.117], [6.887, 7.56, 6.973], [8.797, 1.012, 6.78], [7.66, 9.826, 6.836], [9.74, 2.813, 7.216], [-0.152, 6.857, 7.828], [7.726, 4.499, 7.956], [0.732, 10.249, 7.7], [0.517, 3.438, 7.92], [1.548, 3.061, 6.13], [6.206, 5.764, 7.69], [1.466, 8.172, 7.661], [6.846, 1.814, 8.203], [5.192, 9.052, 8.168], [3.387, 7.977, 8.179], [6.962, 5.309, 5.578], [6.879, 6.044, 4.958], [6.892, 8.544, 3.691], [1.034, 0.885, 3.479], [0.503, 1.544, 3.021], [2.618, 3.776, 3.006], [4.565, 9.685, 4.312], [4.377, 10.627, 4.22], [3.936, 6.808, 2.0], [4.194, 6.144, 8.358], [4.076, 3.956, 8.811], [9.406, 8.003, 8.71], [10.002, 0.218, 8.186], [10.345, 5.046, 8.681], [5.87, 4.433, 9.602], [2.766, 10.197, 8.558], [5.091, 0.28, 8.648], [7.423, 8.822, 8.763], [0.985, 1.502, 8.379], [3.831, 2.962, 10.69], [7.423, 3.12, 9.568], [-0.065, 3.11, 10.19], [0.361, 6.898, 10.004], [-1.799, 4.888, 15.403], [6.858, 7.0, 9.506], [0.337, 9.952, 9.731], [4.296, 0.277, 10.583], [6.45, 10.431, 9.674], [10.727, 1.048, 9.942], [8.336, 4.556, 10.75], [10.315, 5.135, 10.656], [8.793, 1.635, 10.295], [2.184, 10.068, 10.713], [2.107, 4.016, 9.15], [6.374, 1.946, 10.972], [8.577, 9.633, 10.348], [2.944, 8.162, 10.223], [10.181, 8.474, 10.694], [7.425, 11.079, 11.286], [4.666, 1.637, 11.947], [1.573, 1.181, 11.01], [1.148, 5.063, 11.538], [1.867, 3.193, 11.068], [0.914, 8.671, 11.765], [1.949, 6.96, 11.581], [-1.871, 6.813, 11.4], [4.397, 5.912, 11.778], [2.948, 2.979, 13.57], [7.663, 3.841, 16.969], [9.831, 10.812, 12.645], [6.634, 8.556, 12.492], [6.643, 0.993, 13.724], [3.423, -0.487, 13.242], [1.882, 6.876, 14.108], [7.226, 6.164, 11.254], [-4.066, 5.095, 13.742], [9.277, 7.336, 15.513], [-0.915, 3.629, 13.306], [0.253, 4.364, 16.658]], "held_atoms": [0, 1, 2, 3, 4, 5, 6, 7, 8, 9, 10, 11, 12, 13, 14, 15, 16, 17, 18, 19, 20, 21, 22, 23, 24, 25, 26, 27, 28, 29, 30, 31, 32, 33, 34, 35, 36, 37, 38, 39, 40, 41, 42, 43, 44, 45, 46, 47, 48], "kicked_atoms": [63, 88, 96, 98], "direction_of_the_kick": [0, 0, 1], "moves_of_over_0.2_Å_by_the_end_of_the_trial_at_0.9356_eV": {"Hf 63": [-0.4, -0.96, 2.93], "Br 88": [-1.1, -0.57, 0.99], "Br 95": [0.13, -0.13, -0.13], "Br 96": [0.04, -1.47, 1.44], "Br 97": [0.24, -1.42, 4.27], "Br 98": [-2.14, -0.11, 4.01]}}, "run_times": ["r²SCAN relaxation in VASP (99 atoms): 1,670 s on 16 vCPUs (AMD EPYC).", "single point in VASP (r²SCAN), 15 runs (94 to 99 atoms): 228 to 1,469 s each on 16 vCPUs (AMD EPYC, Intel Xeon).", "single points of a free atom or molecule in VASP, in several spin states (r²SCAN), 12 runs (4 to 5 atoms): 126 to 267 s each on 16 vCPUs (AMD EPYC, Intel Xeon).", "a leg of a r²SCAN trajectory in VASP, 51 runs (99 atoms): 450 to 5,418 s each on 16 vCPUs (AMD EPYC, Intel Xeon).", "single points in VASP (r²SCAN, r²SCAN+rVV10, PBEsol, RPBE), 2 runs (95 to 99 atoms): 489 to 529 s each on 16 vCPUs (AMD EPYC).", "single points of a free atom or molecule in VASP, in several spin states (r²SCAN, r²SCAN+rVV10, PBEsol, RPBE) (4 atoms): 226 s on 16 vCPUs (AMD EPYC).", "r²SCAN single point in VASP, with Bader's charges by critic2 (99 atoms): 262 s on 16 vCPUs (Intel Xeon).", "single points in VASP (r²SCAN, HSE06), 2 runs (95 to 99 atoms): 1,149 to 1,675 s each on 16 vCPUs (AMD EPYC, Intel Xeon).", "single points of a free atom or molecule in VASP, in several spin states (r²SCAN, HSE06) (4 atoms): 326 s on 16 vCPUs (AMD EPYC)."]}